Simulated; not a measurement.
{"material": "amorphous SiO₂/largely crystalline HfO₂ with an oxide layer of 50% Nb and 50% Zr, at 10.9×10¹⁴ cations/cm²", "family": "thinner and thicker dipole layers between amorphous silica and largely crystalline hafnia", "design": {"dopant": "Zr", "codopant": "Nb", "share": 50, "cations": 12}, "added_cations_1e14_per_cm2": {"Nb": 5.44, "Zr": 5.44}, "method": "Learned potentials made this structure. NEP89 quenched the two films, and PET-MAD relaxed them, and then, with every mass set to 25 u, melted the middle of the stack at 5000 K, held it at 3200 K for 4.5 ps, cooled it to 1400 K in 9 ps and then to 100 K, and relaxed it. r²SCAN at 500 eV (PAW, Γ point, dipole correction) then relaxed it for up to 12 steps, towards 0.12 eV/Å. Atoms tagged 0 stayed where the potentials put them, and those tagged 2 moved as one body. The undoped stacks' and crystalline oxides' values were calculated beforehand in the DFT code, with the same PAW files. A threshold shift is the vacuum step of a blank, which is the same stack with a layer of HfO₂, less this stack's. The blank's layer has as many cations as this one. What HSE06 adds to the blank is taken from a blank with eight. No cell was tested for whether bonds still join the silica to the hafnia.", "check_against_measurements": "At this dose the method failed its check. With La, Al and Y, mean shifts from the blank were 0.37 V off, where predicting no shift gives 0.29, though the three came out in the measured order. From the stack with no layer, which wasn't the check's zero, they were 0.20 V off. The measured values were interpolated or scaled from other doses, and the other elements and quantities are unchecked at this one. No measured shift was compared for Nb. No measured shift was compared for Zr.", "limits": "There is no silicon channel, gate metal or fixed charge, and the layer was put at the interface by hand. The potentials have no explicit long-range electrostatics. PET-MAD's energies favour large dipoles more than r²SCAN's do, so it probably exaggerates differences between layers. The slab's free faces can set its gap. The melt's height is fixed by an assumed volume for each oxide, which the added thickness mostly repeats.", "note": "This is one small glass. Its step scatters from glass to glass by 0.6 to 1.2 V, depending on the layer, so only the mean of many is a prediction. A state's shares are as the DFT code divides it among the atoms, and another division would give other shares.", "zero_of_the_shifts": "The blank only adds HfO₂ to HfO₂, which should shift nothing, yet its vacuum step lies 0.41 ± 0.05 V from that of the stack with no layer, for an unknown cause. So the zero of these shifts is unsure by about that much, and those from the blank were mostly more negative than the measured ones. This layer's mean shift is negative from the blank and positive from the stack with no layer, so the calculation doesn't show which way it moves a threshold.", "threshold_shift_of_all_cells_V": {"mean": -0.252, "standard_error": 0.07, "cells": 127, "mean_from_the_stack_with_no_layer": 0.148}, "r2SCAN": {"vacuum_step_hafnia_less_silica_eV": -0.493, "slab_gap_eV": 2.742, "highest_filled_state_shares": {"O": 0.95, "Si": 0.0, "Hf": 0.04, "Zr": 0.0, "Nb": 0.0}, "lowest_empty_state_shares": {"O": 0.32, "Si": 0.01, "Hf": 0.01, "Zr": 0.06, "Nb": 0.6}, "threshold_shift_V": -1.366, "largest_force_left_eV_per_angstrom": 0.103, "dopants": {"Nb": {"effective_coordination_number": 4.56, "oxygen_bond_angstrom": 1.899, "share_of_its_oxygens_on_Si": 0.14, "share_of_its_oxygens_on_Hf": 0.54}, "Zr": {"effective_coordination_number": 5.09, "oxygen_bond_angstrom": 2.07, "share_of_its_oxygens_on_Si": 0.18, "share_of_its_oxygens_on_Hf": 0.46}}, "Si_O_Si_bridges": 43, "oxygens_on_one_Si": 10, "O_O_bonds": 0}, "structure_from_the_learned_potentials": {"cell_angstrom": [10.5, 10.5, 31.0], "elements": "O Si O O O O Si O O O Si O O Si O O Si Si Si O O Si O O O Si Si O Si O O O Si O O Si Si O O Si O Si O Si O O O O Si Si O O Si O O Si O O Si O O O O O O O Si O O O Si O O O Hf O O O O O Hf O O Hf O O Hf O O O Hf O O O Hf O O O Hf O Hf O O O O O O O O O O O Hf O O Hf Hf Hf O O Hf O O Hf Hf Hf Hf Hf Hf Hf O O O Hf Hf Hf O O O O O O Hf O Zr Zr O O Nb O Zr O Nb Nb O Zr Zr O O O O O O O O O O O O Zr Nb O O O O O Nb O O O Nb O O", "tags": "010010001011001101110100101100110100100110001000000100100001011101101111112212221112112212212112212111222112122222112122222121222111111121111212111111111111111111111111111111111111111", "positions_angstrom": [[7.891, 5.193, 6.384], [9.327, 2.024, 10.476], [6.822, 0.282, 8.114], [1.609, 0.13, 8.064], [3.19, 3.494, 11.73], [0.536, 1.276, 5.943], [8.693, 3.921, 7.048], [8.406, 7.182, 8.085], [9.702, 0.25, 14.13], [0.491, 7.145, 7.978], [8.922, 4.734, 10.143], [7.838, 1.896, 9.889], [2.058, 3.404, 5.434], [9.74, 7.282, 9.024], [9.726, 6.117, 10.148], [7.125, 9.023, 10.024], [4.563, 2.6, 8.323], [0.865, 8.611, 11.139], [3.793, 8.77, 10.704], [7.493, 4.918, 10.827], [5.439, 8.671, 7.817], [9.68, 10.384, 12.607], [3.94, 5.146, 5.295], [1.858, 6.798, 5.704], [2.418, 5.55, 10.066], [4.308, 0.776, 5.994], [2.597, 5.019, 11.608], [1.859, 1.558, 10.36], [6.03, 9.64, 8.968], [7.02, 7.79, 5.911], [6.386, 10.481, 12.094], [3.874, 1.012, 12.121], [7.302, 1.797, 8.38], [10.186, 8.528, 10.001], [4.41, 7.724, 5.549], [0.564, 7.515, 6.381], [7.138, 9.13, 11.651], [9.622, 7.086, 5.753], [4.414, 2.258, 5.245], [3.218, 2.038, 11.051], [0.668, 9.913, 12.138], [1.221, 1.483, 8.867], [6.127, 2.892, 8.42], [3.434, 6.524, 6.031], [1.24, 5.127, 15.534], [3.928, 3.719, 7.368], [5.436, 10.142, 5.637], [4.317, 1.161, 7.586], [8.194, 6.815, 6.505], [3.628, 3.622, 5.779], [8.135, 2.38, 7.096], [1.06, 7.469, 12.262], [0.884, 2.815, 6.363], [3.536, 6.479, 7.641], [10.159, 1.409, 9.236], [1.424, 10.497, 6.442], [8.848, 4.271, 8.609], [2.868, 0.084, 5.706], [5.616, 8.594, 6.2], [9.753, 3.539, 10.858], [0.703, 9.109, 6.124], [8.64, 9.192, 12.235], [1.383, 4.97, 12.616], [4.73, 9.913, 9.972], [10.112, 3.799, 6.275], [4.195, 2.33, 9.831], [3.764, 6.085, 9.217], [1.507, 2.741, 7.879], [3.851, 8.588, 12.372], [6.389, 7.853, 12.309], [5.46, 1.186, 12.575], [4.279, 7.421, 9.979], [9.989, 8.329, 20.981], [2.42, 3.668, 21.538], [10.04, 0.713, 24.225], [8.292, 10.097, 23.938], [10.193, 3.277, 21.234], [6.54, 9.775, 25.75], [8.291, 7.373, 23.746], [8.288, 2.124, 23.739], [0.48, 6.189, 13.881], [5.108, 0.446, 19.63], [1.494, 6.332, 19.735], [4.789, 8.627, 25.327], [6.666, 6.061, 22.195], [0.875, 7.907, 14.855], [1.289, 8.629, 25.331], [1.289, 4.85, 23.941], [5.238, 3.119, 19.427], [4.789, 10.098, 23.936], [8.289, 3.374, 25.325], [2.795, 9.768, 18.314], [8.29, 4.848, 23.939], [4.633, 8.825, 20.833], [8.208, 7.326, 21.432], [3.041, 2.082, 25.695], [3.044, 7.333, 25.703], [3.004, 6.459, 22.122], [6.54, 5.962, 24.23], [2.79, 0.668, 22.036], [1.261, 2.061, 21.56], [10.168, 1.287, 17.061], [4.787, 4.85, 23.94], [6.536, 7.334, 25.698], [6.539, 2.082, 25.693], [1.943, 8.767, 20.515], [4.657, 5.405, 20.369], [4.786, 7.374, 23.743], [7.378, 3.468, 20.454], [4.787, 2.124, 23.739], [10.036, 2.081, 25.698], [1.289, 10.099, 23.938], [3.039, 0.713, 24.224], [1.286, 7.376, 23.748], [7.724, 0.608, 19.54], [8.713, 4.3, 21.677], [8.291, 8.626, 25.329], [1.558, 8.079, 18.582], [3.038, 9.775, 25.751], [1.286, 2.126, 23.741], [4.788, 3.374, 25.325], [10.041, 9.773, 25.754], [10.037, 7.331, 25.707], [9.35, 10.22, 20.601], [10.039, 5.964, 24.233], [1.182, 7.101, 21.507], [1.288, 3.377, 25.327], [6.541, 0.711, 24.223], [3.038, 5.965, 24.232], [3.281, 10.322, 20.342], [10.084, 0.665, 22.121], [6.383, 7.202, 20.048], [3.99, 9.187, 15.45], [2.453, 8.814, 14.133], [4.861, 6.999, 21.625], [3.435, 3.818, 19.885], [6.539, 4.523, 25.753], [8.18, 8.559, 18.784], [0.066, 9.095, 17.738], [9.917, 6.011, 22.128], [7.873, 0.583, 16.072], [10.039, 4.522, 25.755], [6.318, 9.212, 19.493], [3.037, 4.523, 25.754], [5.696, 4.418, 11.356], [4.665, 7.319, 16.636], [8.367, 5.685, 20.154], [8.795, 8.542, 15.855], [6.534, 1.671, 15.739], [5.432, 8.706, 17.765], [3.44, 0.205, 16.676], [7.56, 9.203, 21.268], [0.897, 2.02, 18.187], [6.431, 1.761, 20.323], [7.088, 3.494, 15.622], [7.414, 5.4, 15.085], [10.157, 10.148, 15.917], [1.743, 10.32, 15.364], [6.115, 5.268, 13.293], [2.299, 1.846, 17.01], [5.154, 1.286, 16.91], [6.03, 7.006, 15.059], [9.326, 1.229, 11.838], [9.086, 5.711, 14.142], [0.116, 6.631, 17.705], [3.508, 6.997, 14.459], [8.041, 6.046, 16.945], [5.521, 5.768, 17.623], [4.015, 5.755, 12.097], [6.39, 5.219, 19.316], [1.432, 5.256, 17.34], [2.718, 6.999, 17.319], [4.889, 4.985, 9.578], [6.43, 1.22, 22.0], [2.234, 8.97, 10.35], [5.534, 1.206, 14.186], [5.046, 6.928, 13.324], [5.969, 2.594, 12.014], [2.909, 4.386, 18.059], [0.344, 3.819, 18.102], [8.974, 7.626, 17.395], [2.503, 1.879, 19.698], [0.26, 0.908, 19.699]]}, "structure_after_r2SCAN": {"cell_angstrom": [10.5, 10.5, 31.0], "elements": "O Si O O O O Si O O O Si O O Si O O Si Si Si O O Si O O O Si Si O Si O O O Si O O Si Si O O Si O Si O Si O O O O Si Si O O Si O O Si O O Si O O O O O O O Si O O O Si O O O Hf O O O O O Hf O O Hf O O Hf O O O Hf O O O Hf O O O Hf O Hf O O O O O O O O O O O Hf O O Hf Hf Hf O O Hf O O Hf Hf Hf Hf Hf Hf Hf O O O Hf Hf Hf O O O O O O Hf O Zr Zr O O Nb O Zr O Nb Nb O Zr Zr O O O O O O O O O O O O Zr Nb O O O O O Nb O O O Nb O O", "tags": "010010001011001101110100101100110100100110001000000100100001011101101111112212221112112212212112212111222112122222112122222121222111111121111212111111111111111111111111111111111111111", "positions_angstrom": [[7.891, 5.193, 6.384], [9.327, 2.043, 10.421], [6.822, 0.282, 8.114], [1.609, 0.13, 8.064], [3.115, 3.596, 11.718], [0.536, 1.276, 5.943], [8.693, 3.921, 7.048], [8.406, 7.182, 8.085], [9.52, 0.443, 14.097], [0.491, 7.145, 7.978], [8.89, 4.756, 10.14], [7.827, 1.898, 9.887], [2.058, 3.404, 5.434], [9.74, 7.282, 9.024], [9.725, 6.126, 10.144], [7.099, 9.031, 10.042], [4.563, 2.6, 8.323], [0.824, 8.675, 11.095], [3.702, 8.895, 10.671], [7.466, 4.994, 10.821], [5.439, 8.671, 7.817], [9.613, 10.408, 12.635], [3.94, 5.146, 5.295], [1.858, 6.798, 5.704], [2.337, 5.566, 10.028], [4.308, 0.776, 5.994], [2.454, 5.104, 11.605], [1.809, 1.602, 10.381], [6.03, 9.64, 8.968], [7.02, 7.79, 5.911], [6.394, 10.644, 12.014], [3.856, 1.13, 12.114], [7.302, 1.797, 8.38], [10.137, 8.582, 9.968], [4.41, 7.724, 5.549], [0.564, 7.515, 6.381], [7.066, 9.221, 11.664], [9.622, 7.086, 5.753], [4.414, 2.258, 5.245], [3.166, 2.141, 11.049], [0.633, 9.858, 12.288], [1.221, 1.483, 8.867], [6.127, 2.892, 8.42], [3.434, 6.524, 6.031], [1.024, 5.439, 15.438], [3.928, 3.719, 7.368], [5.436, 10.142, 5.637], [4.317, 1.161, 7.586], [8.194, 6.815, 6.505], [3.628, 3.622, 5.779], [8.135, 2.38, 7.096], [1.038, 7.44, 12.072], [0.884, 2.815, 6.363], [3.536, 6.479, 7.641], [10.142, 1.452, 9.158], [1.424, 10.497, 6.442], [8.848, 4.271, 8.609], [2.868, 0.084, 5.706], [5.616, 8.594, 6.2], [9.703, 3.552, 10.86], [0.703, 9.109, 6.124], [8.57, 9.219, 12.265], [1.214, 4.993, 12.582], [4.718, 9.966, 9.942], [10.112, 3.799, 6.275], [4.114, 2.387, 9.806], [3.688, 6.136, 9.231], [1.507, 2.741, 7.879], [3.711, 8.757, 12.338], [6.22, 8.019, 12.323], [5.452, 1.33, 12.525], [4.116, 7.509, 9.981], [9.45, 8.976, 20.898], [1.848, 4.365, 21.572], [9.464, 1.44, 24.22], [7.716, 10.824, 23.933], [9.654, 3.955, 21.252], [5.964, 10.502, 25.745], [7.715, 8.101, 23.741], [7.712, 2.851, 23.734], [0.292, 6.34, 13.734], [4.572, 1.122, 19.564], [1.062, 6.906, 19.793], [4.213, 9.355, 25.322], [6.083, 6.744, 22.182], [0.624, 8.09, 14.646], [0.713, 9.357, 25.326], [0.712, 5.578, 23.936], [4.694, 3.871, 19.588], [4.213, 10.825, 23.93], [7.713, 4.102, 25.32], [2.209, 10.389, 18.363], [7.714, 5.576, 23.933], [4.121, 9.545, 20.818], [7.664, 8.018, 21.442], [2.465, 2.81, 25.689], [2.468, 8.061, 25.698], [2.454, 7.164, 22.152], [5.964, 6.69, 24.224], [2.221, 1.332, 22.031], [0.732, 2.743, 21.544], [10.02, 1.746, 16.992], [4.211, 5.577, 23.934], [5.96, 8.062, 25.693], [5.962, 2.81, 25.687], [1.444, 9.37, 20.531], [4.052, 6.203, 20.348], [4.21, 8.102, 23.738], [6.914, 4.087, 20.454], [4.211, 2.851, 23.733], [9.46, 2.808, 25.692], [0.713, 10.826, 23.933], [2.463, 1.44, 24.218], [0.71, 8.104, 23.743], [7.229, 1.281, 19.487], [8.18, 4.956, 21.712], [7.715, 9.354, 25.324], [1.134, 8.596, 18.593], [2.462, 10.503, 25.746], [0.71, 2.853, 23.736], [4.212, 4.102, 25.319], [9.465, 10.501, 25.749], [9.461, 8.059, 25.702], [8.899, 10.917, 20.528], [9.463, 6.692, 24.227], [0.637, 7.759, 21.521], [0.712, 4.104, 25.322], [5.965, 1.439, 24.218], [2.462, 6.692, 24.226], [2.741, 10.972, 20.344], [9.516, 1.349, 22.086], [5.854, 7.917, 20.092], [3.761, 9.6, 15.322], [2.145, 9.13, 14.099], [4.297, 7.738, 21.636], [2.876, 4.606, 19.943], [5.962, 5.25, 25.747], [7.442, 9.062, 18.434], [-0.47, 9.539, 17.85], [9.353, 6.704, 22.129], [7.746, 0.927, 16.144], [9.463, 5.249, 25.749], [5.803, 9.855, 19.413], [2.461, 5.25, 25.749], [5.65, 4.614, 11.413], [4.275, 7.798, 16.554], [7.821, 6.358, 20.174], [8.556, 8.87, 15.753], [6.392, 1.983, 15.711], [4.652, 9.394, 17.731], [3.264, 0.49, 16.741], [7.09, 9.892, 21.126], [0.751, 2.508, 18.109], [5.901, 2.41, 20.298], [6.894, 3.801, 15.544], [7.226, 5.705, 15.0], [9.853, 10.564, 15.982], [1.444, 10.502, 15.48], [5.94, 5.524, 13.277], [2.189, 2.236, 16.988], [4.979, 1.651, 16.836], [5.734, 7.28, 15.035], [9.422, 1.175, 11.718], [8.885, 5.948, 14.005], [-0.229, 7.1, 17.64], [3.254, 7.33, 14.478], [7.774, 6.402, 16.821], [5.206, 6.434, 17.692], [3.81, 5.903, 12.149], [5.866, 5.86, 19.453], [1.087, 5.764, 17.223], [2.33, 7.584, 17.269], [4.851, 5.091, 9.627], [5.885, 1.859, 21.967], [2.153, 9.182, 10.324], [5.564, 1.368, 14.129], [4.784, 7.178, 13.318], [5.912, 2.752, 11.952], [2.588, 5.024, 18.0], [0.097, 4.279, 17.993], [8.545, 8.044, 17.337], [2.076, 2.596, 19.722], [-0.098, 1.521, 19.678]]}, "run_times": ["melt and quench of 2 cells with the learned potential PET-MAD, 64 runs (183 atoms): 2,606 to 5,944 s each on 4 vCPUs (AMD EPYC, Intel Xeon).", "r²SCAN relaxation, 127 runs (183 atoms): 111 to 763 s each on 16 vCPUs (AMD EPYC, Intel Xeon).", "HSE06 single point, 4 runs (183 atoms): 611 to 882 s each on 16 vCPUs (AMD EPYC, Intel Xeon)."]}